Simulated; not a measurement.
{"formula": "Fe3Rh2Pd", "space_group": "P4/mmm", "property": "relaxed structure and formation energy", "method": {"name": "r²SCAN", "program": "dft", "known_error": "On magnetic metals in our tests, it missed measured formation enthalpies by 0.08 eV per atom and volumes by 2% on average. Its competing phases and elements may have used any of our builds. Put on one zero, their energies agreed within 0.13 meV per atom in nine of ten, but about one magnetic run in fifty ended in another state."}, "notes": ["A learned potential took the relaxation's first steps, and DFT finished it. No distortion of lower symmetry was looked for, except any that an order of spins or orbitals brings, so the crystal may be unstable against one.", "The hull is built from a list of measured and predicted phases of these elements, in the same method. Most of those were relaxed by a learned potential and then loosely by DFT, which in a few left the potential's cell as it was.", "In our tests the cohesive energies of 22 transition metals missed by 0.4 eV per atom on average, and a compound carries its elements' errors in proportion.", "The states at the Fermi level are averaged over about 0.1 eV.", "A label such as Fe1 counts that element's sites, in the structure's order.", "The formation energy is relative to ferromagnetic bcc Fe, fcc Rh and fcc Pd (ferromagnetic in r²SCAN, unlike the real metal; the moments lower that metal by about 10 meV per Pd atom).", "Our list of phases has no other structure of this formula, so none was compared.", "r²SCAN puts the magnetic metals Cr, Fe and Co too low in energy beside many of their compounds, so one that has been made can seem unstable, most of all where that element is among its competing phases. In our tests, the formation energies of CoSb, Co₂P, Zr₂Co, HfCo₂, FeGe, FeSi and Cr₃Si lay about 0.1 to 0.2 eV per atom above measured ones, but those of Pt's alloys with Cr or Fe (CrPt₃, FePt, FePt₃ and Fe₃Pt) lay about as far below.", "The calculation leaves out spin–orbit coupling, which is strong on Rh, and can change or remove the moments, and with them the order and any gap.", "r²SCAN can give a metal moments that are too large, or that the real one lacks, and can choose the wrong order."], "caution": "Some of these results are doubtful; see the notes after them.", "structure": {"cell": {"a": 2.877, "c": 9.876}, "sites": [["Fe", "1a", 0, 0, 0], ["Fe", "2g", 0, 0, 0.3237], ["Rh", "2h", 0.5, 0.5, 0.1605], ["Pd", "1d", 0.5, 0.5, 0.5]], "relaxed_in": "r²SCAN", "before_relaxation": {"source": "a calculated one from the Alexandria database", "space_group": "P4/mmm", "cell": {"a": 2.723, "c": 10.941}, "sites": [["Fe", "1a", 0, 0, 0], ["Fe", "2g", 0, 0, 0.3282], ["Rh", "2h", 0.5, 0.5, 0.1631], ["Pd", "1d", 0.5, 0.5, 0.5]]}}, "values": {"formation_energy_eV_per_atom": -0.156, "energy_above_hull_meV_per_atom": 54, "cohesive_energy_eV_per_atom": 4.99, "band_gap_eV": 0.0, "states_at_fermi_level_per_eV_per_atom": 0.65, "unenhanced_sommerfeld_coefficient_mJ_per_K2_per_mol_of_atoms": 1.54, "density_g_per_cm3": 9.75, "volume_Å3_per_atom": 13.62, "magnetic_order": "ferromagnetic", "kind_of_order_is_decided_in_this_method": false, "net_moment_μB_per_formula_unit": 12.35, "dimensions_of_bonding": 3, "is_polar": false, "nearest_neighbours_Å": {"Fe–Rh": 2.58, "Fe–Pd": 2.68}, "neighbours": {"Fe1": "8 Rh at 2.58 Å and 4 Fe at 2.88 Å", "Fe2": "4 Rh at 2.60 Å, 4 Pd at 2.68 Å and 4 Fe at 2.88 Å", "Rh": "8 Fe (4 at 2.58 and 4 at 2.60 Å) and 4 Rh at 2.88 Å", "Pd": "8 Fe at 2.68 Å and 4 Pd at 2.88 Å [cuboctahedron]"}, "shortest_distances_of_other_pairs_Å": {"Rh–Pd": 3.35}, "lowest_mixture_of_other_formulas": [{"formula": "Fe9Rh7", "space_group": "Pm-3m", "share_of_atoms": 0.667, "formation_energy_eV_per_atom": -0.226, "structure_is_by_analogy": true}, {"formula": "FePd2", "space_group": "I4/mmm", "share_of_atoms": 0.25, "formation_energy_eV_per_atom": -0.161, "structure_is_from": "Alexandria"}, {"formula": "FeRh", "space_group": "Pm-3m", "share_of_atoms": 0.083, "formation_energy_eV_per_atom": -0.235, "structure_is_from": "the Materials Project"}], "energy_above_that_mixture_meV_per_atom": 54}, "notes_on_the_results": {"notes": ["The magnetic order is undecided, since the lowest states are too close to rank with confidence."]}, "run_times": {"relaxation_and_ground_state": ["The learned potential PET-OMat, first guess at the structure, which DFT may not use (6 atoms): 7 s on 4 vCPUs (Intel Xeon).", "r²SCAN single point, 23 runs: from 8 s (6 atoms, 144 k-points, spin-polarised) to 35 s (12 atoms, 256 k-points, spin-polarised, light settings) on 4 vCPUs (AMD EPYC), summing to 7.2 min.", "r²SCAN single point, 3 runs (spin-polarised): from 13 s (12 atoms, 576 k-points) to 28 s (24 atoms, 128 k-points, light settings) on 16 vCPUs (AMD EPYC), summing to 62 s.", "r²SCAN relaxation, 6 runs (spin-polarised): from 8 s (6 atoms, 486 k-points, 5 steps) to 38 s (12 atoms, 576 k-points, 4 steps) on 16 vCPUs (AMD EPYC), summing to 2.0 min.", "r²SCAN single point with band energies (6 atoms, 1,152 k-points, bands at 256 k-points, spin-polarised): 17 s on 16 vCPUs (AMD EPYC).", "Together these used 83 vCPU-minutes."]}}